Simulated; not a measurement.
{"formula": "MgMnCr4Se8", "space_group": "F-43m", "property": "piezoelectric response", "method": {"name": "r²SCAN, from the Berry phases and stresses of strained cells, the Born charges and the vibrations at Γ, at 0 K, with those charges from Berry phases, and with the electronic permittivity in HSE06, in its magnetic order", "program": "dft", "known_error": "In our tests of r²SCAN on three crystals like wurtzite, d₃₃ was 2 to 20% from the measured one, and a soft crystal's coefficients, or those whose electrons' and atoms' parts largely cancel, can be much further off; none of those tests was on a magnet."}, "notes": ["Perturbation theory here doesn't take r²SCAN with spin, so the electronic permittivity, on which k² and g rest in part, is HSE06's. In our tests HSE06's electronic permittivity was 5% below the measured one in MnO, and 7 to 25% below PBEsol+U's in four oxides.", "The coefficients are the independent ones of one domain, in Voigt's notation, with x along a and y in the plane of a and b. e is for a held strain, and d for a free crystal. Both change sign in the inverted crystal.", "The remaining notes are on the crystal's structure and ground state.", "r²SCAN can choose the wrong magnetic order, or give one to a crystal that really has none."], "caution": "The crystal's structure or ground state is in some doubt; see the notes after the results.", "structure": {"cell": {"a": 10.688}, "sites": [["Mg", "4a", 0, 0, 0], ["Mn", "4c", 0.25, 0.25, 0.25], ["Cr", "16e", 0.6253, 0.6253, 0.6253], ["Se", "16e", 0.3859, 0.3859, 0.3859], ["Se", "16e", 0.8628, 0.8628, 0.8628]], "relaxed_in": "r²SCAN", "starting_structure": "a guess, made by putting other elements into another crystal's structure, and relaxing or resizing it with learned potentials"}, "values": {"largest_longitudinal_e_C_per_m2": 0.11, "largest_longitudinal_d_pC_per_N": 1.5, "largest_shear_d_pC_per_N": 2.6, "size_of_hydrostatic_d_pC_per_N": 0.0, "largest_longitudinal_g_mV_m_per_N": 16.1, "largest_thickness_coupling_k2_percent": 0.1, "largest_shear_thickness_coupling_k2_percent": 0.3, "largest_clamped_film_e31f_C_per_m2": 0.1, "largest_harvesting_figure_GPa": 0.11, "e_C_per_m2": {"e14": -0.1}, "d_pC_per_N": {"d14": -2.6}, "elastic_constants_GPa": {"C11": 99.9, "C12": 60.1, "C44": 37.6}}, "ground_state": {"method": "r²SCAN", "program": "dft", "energy_above_hull_meV_per_atom": 0, "magnetic_order": "ferromagnetic"}, "notes_on_the_results": {"notes": ["The longitudinal e is largest in size along [111], at −0.11 C/m². Of that, −0.07 comes from the electrons with the atoms held, and −0.04 from the atoms' shifts.", "A plate's most nearly longitudinal thickness vibration has a coupling k² of up to 0.1%, with the plate's normal along [111]. Along it, the static permittivity with the cell held is 10.6, and the stiffness against stretching is 123 GPa. A shear thickness vibration's k² is up to 0.3%, with the normal along [110]. Its motion is along (x, y, z) = (0.00, 0.00, 1.00), with an e of 0.10 C/m² in size and a stiffness at zero field of 37.6 GPa. The static permittivity along that normal is 10.6.", "In a film that its substrate holds in the plane, the transverse coefficient e₃₁,f, which is the charge on its faces for a stretch in the plane, is up to 0.10 C/m² in size, with the film's normal along (x, y, z) = (0.55, 0.55, 0.62). With that normal, e₃₁,f is +0.10 C/m² for any stretch in the plane. Of the +0.10, +0.06 comes from the electrons with the atoms held, and +0.04 from the atoms' shifts. The harvesting figure e₃₁,f²/ε is up to 0.11 GPa, with the normal along (x, y, z) = (0.55, 0.55, 0.62), where the film's relative permittivity is 10.6.", "In size, the largest longitudinal d is 1.5 pC/N, along [111]. The largest voltage coefficient g of a plate with electrodes on its faces, which is d over the free crystal's permittivity, both along its normal, is 16.1 mV m/N, along [111]. The largest shear coefficient of any cut is 2.6 pC/N in size, with the field along [001], and the shear in the plane normal to the field. The crystal isn't polar, so an equal pressure on all sides gives no polarisation.", "For comparison, the crystal was relaxed again and calculated wholly in PBEsol, with a U of 2.8 eV on Cr and 3.9 eV on Mn. Its volume there is 0.4% smaller. Its gap on the k-mesh is then 0.40 eV. That gives a largest longitudinal e of 0.09 C/m² and d of 1.4 pC/N. That relaxation, and any run in PBEsol with phonons or Berry phases, count in this record's times, but not in its values.", "The remaining notes are on the crystal's structure and ground state.", "The gap depends on the magnetic order: on the k-points of the final runs in r²SCAN, an order with opposed spins at +14.4 meV per Mn or Cr atom has a gap about 0.4 eV wider than the given order's.", "Without a U, the gap in r²SCAN of a compound with moments on an open d shell can be several times too narrow."]}, "run_times": {"this_property": ["r²SCAN finite-difference Γ-point phonons with their ground state (14 atoms, 4×4×4 k-mesh, spin-polarised): 2.1 min on 16 vCPUs (Intel Xeon).", "r²SCAN single point with Berry-phase polarisation, 2 runs (14 atoms, 5×5×5 k-mesh, spin-polarised): 50 to 63 s each on 4 vCPUs (Intel Xeon).", "r²SCAN single point with Berry-phase polarisation, 10 runs (14 atoms, 5×5×5 k-mesh, spin-polarised): 24 to 48 s each on 16 vCPUs, summing to 5.5 min.", "HSE06 single point (14 atoms, 3×3×3 k-mesh, spin-polarised): 40 s on 16 vCPUs (Intel Xeon).", "HSE06 DFPT permittivity and Born charges with their ground state (14 atoms, 3×3×3 k-mesh, further k-points of its own for the field's response, spin-polarised): 6.1 min on 32 vCPUs (Intel Xeon).", "PBEsol+U single point, 9 runs (14 atoms, spin-polarised): from 7 s (16 k-points, light settings) to 20 s (128 k-points) on 4 vCPUs (AMD EPYC), summing to 2.0 min.", "PBEsol+U relaxation (14 atoms, 4×4×4 k-mesh, spin-polarised, 5 steps): 26 s on 4 vCPUs (AMD EPYC).", "PBEsol+U search for the lowest filling of the orbitals (14 atoms, 2×2×2 k-mesh, spin-polarised, light settings): 12 s on 4 vCPUs (AMD EPYC).", "PBEsol+U single point with band energies, 3 runs (14 atoms, 5×5×5 k-mesh, spin-polarised): from 26 s (bands at 6 k-points) to 45 s (bands at 33 k-points) on 4 vCPUs (AMD EPYC), summing to 1.7 min.", "PBEsol+U DFPT Γ-point phonons, permittivity and Born charges with their ground state (14 atoms, 4×4×4 k-mesh, further k-points of its own for the field's response, spin-polarised): 2.5 min on 16 vCPUs (Intel Xeon).", "PBEsol+U single point with Berry-phase polarisation (14 atoms, 6×6×6 k-mesh, spin-polarised): 33 s on 4 vCPUs (Intel Xeon).", "PBEsol+U single point with Berry-phase polarisation, 2 runs (14 atoms, 6×6×6 k-mesh, spin-polarised): 19 to 47 s each on 16 vCPUs.", "Together these used 6.9 vCPU-hours."]}}